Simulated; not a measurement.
{"formula": "ThNCl", "space_group": "P4/nmm", "property": "effective masses", "method": {"name": "r²SCAN without spin–orbit coupling or phonons, as the bare bands' conductivity masses, averaged over each edge's carriers at 300 K", "program": "The DFT code and BoltzTraP2 26.3.1", "known_error": "We have no test on the bands of thorium, whose masses depend strongly on the functional."}, "notes": ["A carrier's mass is the harmonic mean over directions.", "The distance to the next band is the least at one k-point, among the states within 0.1 eV of the edge.", "Values are capped at 50 mₑ. A heavier mass is only rough, and the interpolation's noise can make it far too light.", "In reality an actinide's 5f bands are much changed by spin–orbit coupling and by correlation, which are left out, so the figures for any edge that is made of them are only a rough guide.", "Coordinates of k are in the reciprocal axes of the conventional cell.", "The remaining notes are on the crystal's structure and ground state.", "The gap in r²SCAN is typically 20 to 30% too narrow, by our tests."], "structure": {"origin_choice": 2, "cell": {"a": 4.089, "c": 7.01}, "sites": [["Th", "2c", 0.25, 0.25, 0.1646], ["N", "2a", 0.75, 0.25, 0], ["Cl", "2c", 0.25, 0.25, 0.6227]], "relaxed_in": "r²SCAN", "starting_structure": "a calculated one from the Materials Project"}, "values": {"electron_mass_mₑ": 0.72, "electron_masses_by_direction_mₑ": {"in the ab plane": 0.63, "along c": 1.0}, "electron_density_of_states_mass_mₑ": 0.73, "effective_density_of_conduction_states_at_300_K_per_cm3": 1.6e+19, "conduction_bottom_at": "Γ", "distance_to_the_next_conduction_band_eV": 0.97, "hole_mass_mₑ": 1.2, "hole_masses_by_direction_mₑ": {"in the ab plane": 0.8, "along c": "over 50"}, "hole_density_of_states_mass_mₑ": 6.1, "effective_density_of_valence_states_at_300_K_per_cm3": 3.8e+20, "valence_top_at": "near k = (0.31, 0.31, 0.46)", "distance_to_the_next_valence_band_eV": 0.51}, "ground_state": {"method": "r²SCAN", "program": "dft", "energy_above_hull_meV_per_atom": 0, "magnetic_order": "none"}, "notes_on_the_results": {"notes": ["Holes, whose edge lies at a point near k = (0.31, 0.31, 0.46): 0.80 mₑ in the ab plane and 92 along c, with a harmonic mean of 1.20. Their density-of-states mass, with all bands and valleys, is 6.12 mₑ. At the edge's own wavevector, the next band lies 0.86 eV lower. Among the states within 0.1 eV of the edge, that vertical distance falls to about 0.51 eV."]}, "run_times": {"this_property": ["r²SCAN single point with band energies, 7 runs (6 atoms, 72 k-points): from 4 s (bands at 1 k-point) to 15 s (bands at 258 k-points) on 4 vCPUs (AMD EPYC), summing to 71 s.", "BoltzTraP2, band interpolation and Boltzmann transport (6 atoms, 3 bands, 534 irreducible k-points): 23 s on 4 vCPUs (AMD EPYC).", "Together these used 6.3 vCPU-minutes."]}}